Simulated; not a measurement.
{"formula": "Zr3Rh2PdIn2Al", "space_group": "Amm2", "property": "optical response and colour of a metal", "method": {"name": "r²SCAN", "program": "dft", "known_error": "In our tests on 21 metals, its reflectance near 633 nm missed the measured one by 4 percentage points in the median, but by 19 to 28 in copper, TiN and AuAl₂, and in an earlier test by 38 in VN."}, "notes": ["The spectrum is that of independent particles, without local fields or spin–orbit coupling. The free electrons' damping isn't calculated, but taken as 0.1 eV. The transitions between bands are smeared by 0.1 eV, and their lifetimes, which would smooth peaks and dips, are left out.", "A reflectance is a flat surface's at normal incidence, and the colour is that of its mirror reflection in daylight. They and ε are means over polarisations. The film is free-standing and has that mean ε, and the sunlight is AM1.5G. The sphere is far smaller than the wavelength, and a value for a range is a mean over photon energy.", "The lowest plasmon is taken as the first energy at which ε₁ rises through zero with an ε₂ under 2, or under 5 if that zero is sharp. The strongest peak of energy loss can lie far higher. Over 8 eV ε₁ often grazes zero, so the plasmon can be many eV wide, and another zero could have counted. Its energy hasn't been tested against measurement."], "structure": {"cell": {"a": 3.416, "b": 13.106, "c": 7.436}, "sites": [["Zr", "2a", 0, 0, 0], ["Zr", "4d", 0, 0.1957, 0.378], ["Rh", "4e", 0.5, 0.1613, 0.0993], ["Pd", "2a", 0, 0, 0.566], ["In", "4e", 0.5, 0.1342, 0.7234], ["Al", "2b", 0.5, 0, 0.319]], "relaxed_in": "r²SCAN", "starting_structure": "a calculated one from the Open Quantum Materials Database"}, "values": {"unscreened_plasma_energy_of_free_electrons_eV": 2.84, "least_unscreened_plasma_energy_over_polarisations_eV": 1.5, "polarisation_of_plasmon_and_onset": "along a", "lowest_plasmon_eV": 14.25, "interband_onset_eV": null, "reflectance_percent": {"450 nm": 52, "550 nm": 56, "633 nm": 55, "650 nm": 56}, "permittivity_at_633_nm": {"ε1": 4.9, "ε2": 25}, "interband_ε2": {"0.5 eV": 30, "0.75 eV": 23, "1 eV": 32, "1.25 eV": 30, "1.5 eV": 25, "2 eV": 25, "3 eV": 15, "5 eV": 10}, "colour_CIELAB": {"L*": 79, "a*": -2, "b*": 3, "C*": 4}, "sunlight_absorbed_by_an_opaque_piece_percent": 44, "daylight_through_a_10_nm_film_percent": 18, "width_of_hyperbolic_range_eV": 0.34, "absorption_of_a_small_sphere_in_water_um2_per_um3": {"400 to 700 nm": 13, "700 to 1350 nm": 4.0}, "mean_interband_ε2_from_800_to_2500_nm": 28}, "ground_state": {"method": "r²SCAN", "program": "dft", "energy_above_hull_meV_per_atom": 3, "magnetic_order": "none"}, "notes_on_the_results": {"notes": ["The free electrons' plasma energy is 2.84 eV (4.4 along a, 1.6 along b and 1.5 along c). The plasmon is given for light polarised along a, where the crystal conducts best. That polarisation's ε₁ first rises through zero at 1.02 eV, but with an ε₂ of 24 that is too damped to count as a plasmon. The lowest zero that is sharp, or has little loss, is the plasmon at 14.25 eV.", "Up to 8 eV, the mean ε₂ of the transitions between bands has a local peak of 35 at 1.1 eV. For light polarised along a, the ε₂ of the transitions between bands is already over 1 at 0.3 eV, the lowest energy that is looked at, so no onset is given. A clear window, in which it stays under 1 just above the plasmon, is looked for only where the plasmon lies under 5 eV.", "At 633 nm, depending on the polarisation, it reflects 53% along a, 55% along b and 57% along c, a contrast of 4 points.", "The absorption of a small sphere of it in water has no strong, clear peak between 0.5 and 5 eV, but rises to 51 μm² per μm³ by 5 eV. The sphere's plasmon needs ε₁ near −3.5 and a small ε₂.", "From 0.38 eV to 0.72 eV the crystal is hyperbolic: ε₁ is negative for one polarisation and positive for another, and in both larger in size than ε₂. The loss matters least at 0.63 eV, where ε is −41 + 32i along a, 31 + 24i along b and 31 + 31i along c. Its lower end is set by the positive ε₁, and just beyond it ε is 30 + 31i along c. Its upper end is set by the negative ε₁, and just beyond it ε is −23 + 24i along a."]}, "run_times": {"this_property": ["r²SCAN single point with independent-particle optics (9 atoms, 396 k-points, 198-point k-mesh for the optics, 140 bands, k·p interpolation between the k-points): 1.9 min on 4 vCPUs (AMD EPYC)."]}}